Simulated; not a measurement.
{"formula": "Mg3NiAg2In3", "space_group": "P-62m", "property": "Bader charges", "method": {"name": "r²SCAN, with Bader's analysis of the density", "program": "our DFT code", "known_error": "In our tests on over 100 crystals, our DFT code's and VASP's mean charges of an element differed by 0.01 e in the median, and by about 0.3 e at most, in perchlorates, where our DFT code's match a calculation with all the electrons."}, "notes": ["A Bader charge is not an oxidation state: in a salt it's usually smaller, and in an alloy it also counts how the atoms share the space.", "Our own script averages the atoms' charges, and gives any maximum of the density on a bond between two like atoms of a non-metal or metalloid to those atoms.", "Electrons between the atoms, as in an electride, count as an atom's unless the density has a maximum there."], "values": {"mean_charges_e": {"Mg": 1.55, "Ni": -0.85, "Ag": -1.37, "In": -0.36}, "mean_basin_volumes_Å3": {"Mg": 6.7, "Ni": 17.9, "Ag": 28.9, "In": 25.2}}, "structure": {"cell": {"a": 7.776, "c": 3.273}, "sites": [["Mg", "3f", 0.3801, 0, 0], ["Ni", "1a", 0, 0, 0], ["Ag", "2d", "1/3", "2/3", 0.5], ["In", "3g", 0.7324, 0, 0.5]], "relaxed_in": "r²SCAN", "starting_structure": "a calculated one from the Alexandria database"}, "ground_state": {"method": "r²SCAN", "program": "our DFT code", "energy_above_hull_meV_per_atom": 3, "magnetic_order": "none"}, "run_times": {"this_property": ["Our DFT code, r²SCAN single point with Bader charges (9 atoms, 735 k-points): 36 s on 4 vCPUs (AMD EPYC)."]}}